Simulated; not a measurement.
{"formula": "LiFe(SeO3)2", "space_group": "I-42d", "property": "electronic permittivity and Born charges", "method": {"name": "HSE06 perturbation theory, with the ions held, on the structure from r²SCAN+U (U = 2.5 eV on Fe), in its magnetic order", "program": "dft", "known_error": "In our tests of HSE06 on 15 magnetic insulators, beside four in which it gave no value or didn't finish, the electronic permittivity was typically 6% from the measured one, and no crystal's mean error was much over 10%, except in two compounds of Eu, whose values were 20 and 51% too high."}, "notes": ["The indices and the reflectance, at normal incidence, hold well below the gap and above the vibrations, and the polarisability is by Clausius and Mossotti's relation. A single permittivity is a mean over directions, and the single index and the reflectance follow from the mean electronic permittivity. The principal indices are listed lowest first, and the birefringence is their spread.", "Tensors have x along a and y in the plane of a and b, and a Born tensor is that of the atom at its site's listed position, with a row for each direction of the field. An element's sites are numbered in the structure's order.", "The structure's stability wasn't tested in HSE06.", "The remaining notes are on the crystal's structure and ground state.", "In our tests on oxides, the gap in r²SCAN with a U missed measured ones by 0.5 eV on average, and was about as often too wide as too narrow.", "r²SCAN+U can choose the wrong magnetic order, or give one to a crystal that really has none."], "values": {"electronic_permittivity": 3.38, "refractive_index": 1.84, "principal_refractive_indices": [1.818, 1.818, 1.879], "birefringence": 0.06, "reflectance_below_the_gap": 0.087, "electronic_polarisability_Å3_per_formula_unit": 15.1, "electronic_permittivity_tensor": [[3.31, 0, 0], [0, 3.31, 0], [0, 0, 3.53]], "born_charges_e": [{"site": "Li", "mean": 1.06, "tensor": [[1.32, 0, 0], [0, 0.85, -0.19], [0, 0.06, 1.03]]}, {"site": "Fe", "mean": 4.19, "tensor": [[3.95, 0, 0], [0, 4.3, -1.24], [0, 0.86, 4.31]]}, {"site": "Se", "mean": 2.92, "tensor": [[4.01, 0.15, 0.61], [0.01, 1.44, -0.27], [-0.49, -0.16, 3.32]]}, {"site": "O1", "mean": -1.83, "tensor": [[-1.74, 0.22, 0.95], [-0.05, -0.9, -0.04], [0.59, -0.43, -2.85]]}, {"site": "O2", "mean": -1.92, "tensor": [[-3.64, 0.91, 0.04], [0.18, -0.94, -0.08], [0.13, -0.14, -1.19]]}, {"site": "O3", "mean": -1.8, "tensor": [[-2.21, 0.69, -0.93], [0.18, -1.24, 0.14], [-1.22, 0.41, -1.94]]}]}, "structure": {"cell": {"a": 10.696, "c": 9.999}, "sites": [["Li", "8d", 0.0648, 0.25, 0.125], ["Fe", "8d", 0.7886, 0.25, 0.125], ["Se", "16e", 0.0541, 0.7253, 0.8403], ["O", "16e", 0.0701, 0.7094, 0.2543], ["O", "16e", 0.0814, 0.2084, 0.7901], ["O", "16e", 0.1592, 0.6828, 0.4949]], "relaxed_in": "r²SCAN+U (U = 2.5 eV on Fe)", "starting_structure": "a calculated one from the Materials Project"}, "ground_state": {"method": "r²SCAN+U", "program": "dft", "energy_above_hull_meV_per_atom": 0, "magnetic_order": "antiferromagnetic"}, "run_times": {"this_property": ["HSE06 single point (40 atoms, 2×2×2 k-mesh, spin-polarised): 2.6 min on 16 vCPUs (Intel Xeon).", "HSE06 DFPT permittivity and Born charges with their ground state (40 atoms, 2×2×2 k-mesh, further k-points of its own for the field's response, spin-polarised): 11 min on 32 vCPUs (Intel Xeon).", "Together these used 6.8 vCPU-hours."]}}